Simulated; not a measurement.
{"formula": "Pt2Ga", "space_group": "Pnma", "property": "plasma frequency and Fermi velocity", "method": {"name": "r²SCAN", "program": "The DFT code and BoltzTraP2 26.3.1", "known_error": "In our tests on 28 metals, its plasma frequencies missed the measured ones by 13% in the median and were mostly too high, most of all in the magnets Fe and FeSn, at 1.7 and 2.6 times the measured."}, "notes": ["BoltzTraP2 interpolated the bands from 1296 irreducible k-points. The sums over the Fermi surface are at 300 K, without spin–orbit coupling. The plasma frequency is Drude's, unscreened. All electrons are taken to have one mean free path λ, which isn't calculated. Correlations that make electrons heavier are left out."], "values": {"plasma_frequency_eV": 4.09, "rms_fermi_velocity_1e5_m_per_s": 5.03, "resistivity_times_mean_free_path_1e-16_ohm_m2": 16.3, "lowest_plasma_frequency_eV": 3.02, "highest_plasma_frequency_eV": 4.8, "resistivity_times_mean_free_path_along_best_axis_1e-16_ohm_m2": 13.5, "resistivity_times_mean_free_path_along_worst_axis_1e-16_ohm_m2": 26.7}, "structure": {"cell": {"a": 5.524, "b": 4.076, "c": 7.936}, "sites": [["Pt", "4c", 0.0432, 0.25, 0.2056], ["Pt", "4c", 0.1577, 0.25, 0.5701], ["Ga", "4c", 0.1981, 0.25, 0.8951]], "relaxed_in": "r²SCAN", "starting_structure": "a calculated one from the Alexandria database"}, "ground_state": {"method": "r²SCAN", "program": "dft", "energy_above_hull_meV_per_atom": 0, "magnetic_order": "none"}, "notes_on_the_results": {"notes": ["The plasma frequency is 4.80 eV along c, 4.25 along b and 3.02 along a, with a root mean square of 4.09. On their own k-mesh, these sums have 0.38 states per eV and atom at the Fermi level.", "The resistivity times λ is 13.5 × 10⁻¹⁶ Ω m² along c, 13.8 along b and 26.7 along a, with a harmonic mean of 16.3."]}, "run_times": {"this_property": ["r²SCAN single point with band energies, 8 runs (12 atoms, 240 k-points): from 18 s to 43 s (both of those: bands at 320 k-points) on 16 vCPUs (Intel Xeon), summing to 3.8 min.", "BoltzTraP2, band interpolation and Boltzmann transport, 4 runs (12 atoms): from 4 s (6 bands, 507 irreducible k-points) to 8 s (5 bands, 1,296 irreducible k-points) on 4 vCPUs (AMD EPYC), summing to 23 s.", "Together these used 62 vCPU-minutes."]}}